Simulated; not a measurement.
{"material": "amorphous Zr₉₀Hf₁₀ oxynitride with 9% N", "family": "amorphous high-κ oxides", "design": {"base": "Zr", "second": "Hf", "second_percent": 10, "third": null, "third_percent": 0, "fourth": null, "fourth_percent": 0, "nitrogen": 9}, "nominal_atomic_percent": {"Hf": 3.43, "N": 5.91, "O": 59.77, "Zr": 30.89}, "method": "One cell of this glass, which learned potentials quenched from the melt and DFT then relaxed. One cell's values scatter about the glass's. Springs kept the hot anions from pairing. So fast a quench leaves more disorder than a real glass has, and the composition may really crystallise or unmix. VASP then calculated the cells in r²SCAN+rVV10 at one k-point, without spin. A cell counts as relaxed if no force is over 0.15 eV/Å. A learned potential proposes how the ions follow a strain or a field, and directions in which it slides are pinned. That can leave one cell's modulus a fifth too high. The moduli are Voigt's averages, an upper bound. Neighbours are counted within 1.32 times the cation's usual distance to its three nearest anions, and their means are over the cations. The mean bond length averages each kind of bond's median. The formation energy is from the elements' crystals and molecules, whose runs had their own cutoff and k-meshes, with no correction. The electrons' responses are plain r²SCAN's. The spectrum is of independent electrons on a finer mesh, with the empty bands raised by HSE06's shift. Tauc's line is fitted where α is 30,000 to 200,000 per cm, and no gap is given where it ends well below the cells' lowest transitions. The index is at 633 nm, from ε∞ in a finite field, with that spectrum's dispersion.", "check_against_measurements": {"summary": "Against measurements on dense films and bulk glasses of oxides and oxynitrides, this method's mean error, and its root-mean-square error in a change, were: density 1% low and 5% (45 cases); Young's modulus 18% low and 21% (29 cases); index 1% high and 3% (34 cases); dielectric constant κ 3% low and 37% (76 cases); Tauc gap 13% low and 23% (31 cases, and 1 with no value). Over amorphous materials of all sorts, they were 1% high and 2% for 50 bond lengths, and 1% high and 13% for 53 coordination numbers. No formation energy or thermal conductivity was compared.", "properties": {"density": {"bar": "met", "least_change_taken_as_resolved": "12%"}, "Young's modulus": {"bar": "missed, with an error in a change of 21% (23% among films), against a bar of 11% and 64% for predicting no change", "least_change_taken_as_resolved": "26%"}, "refractive index": {"bar": "missed, with an error in a change of 4.1% among films, against a bar of 3.5% and 19% for predicting no change", "least_change_taken_as_resolved": "7%"}, "dielectric constant κ": {"bar": "missed, with an error in a change of 37% (45% among films), against a bar of 15% and 90% for predicting no change", "least_change_taken_as_resolved": "57%"}, "Tauc gap": {"bar": "missed, with an error in a change of 23%, against a bar of 9% and 39% for predicting no change", "least_change_taken_as_resolved": "26%"}, "mean bond length": {"bar": "missed, with an error in a change of 2.7% among films, against a bar of 2% and 22% for predicting no change", "least_change_taken_as_resolved": "4%"}, "mean coordination number": {"bar": "missed, with an error in a change of 13% (15% among films), against a bar of 10% and 69% for predicting no change", "least_change_taken_as_resolved": "17%"}}}, "known_limit": "In the comparison with measurements, five of nine films with much La or Zr had a calculated κ of 1.6 to 1.8 times the measured one, though two of LaLuO₃ had a third too little. So a rise in κ that comes from adding either may not be real.", "atoms_in_the_cell": {"Hf": 4, "N": 6, "O": 61, "Zr": 31}, "density_g_per_cm3": 6.033, "youngs_modulus_gpa": 167.427, "mean_coordination": 6.514, "mean_bond_length_angstrom": 2.147, "formation_energy_ev_per_atom": -3.49, "static_dielectric_constant": 23.752, "refractive_index": 2.265, "tauc_gap_ev": 4.257, "bulk_modulus_gpa": 151.982, "shear_modulus_gpa": 63.593, "electronic_dielectric_constant": 4.917, "hse06_gap_between_levels_at_gamma_ev": 4.414, "failures": [], "structure_from_the_learned_potential": {"cubic_cell_side_angstrom": 10.823, "positions_angstrom": {"Hf": [[6.764, 0.726, 6.364], [1.868, 2.603, 2.499], [5.517, 0.435, 9.971], [7.725, 10.354, 1.538]], "N": [[2.96, 9.175, 5.729], [5.587, 5.078, 2.694], [9.106, 3.052, 10.233], [7.857, 4.658, 7.763], [9.112, 1.329, 7.213], [9.878, 5.113, 5.457]], "O": [[6.812, 8.213, 1.588], [4.292, 8.516, 7.918], [0.475, 6.785, 1.775], [8.733, 8.157, 5.781], [7.419, 0.973, 0.072], [4.039, 3.422, 7.246], [8.685, 6.968, 3.257], [6.619, 10.39, 3.229], [1.306, 2.066, 0.59], [5.438, 10.521, 1.065], [5.626, 1.618, 4.549], [1.351, 10.448, 8.245], [3.159, 1.374, 3.836], [9.157, 7.127, 8.387], [3.35, 7.027, 2.545], [8.418, 4.419, 2.609], [2.312, 1.045, 6.193], [4.905, 4.125, 5.016], [1.262, 5.894, 4.266], [0.744, 0.912, 3.188], [4.921, 2.583, 10.037], [9.132, 9.28, 0.517], [1.959, 4.636, 10.188], [8.916, 1.153, 2.175], [8.981, 9.795, 8.693], [4.026, 7.872, 0.296], [8.658, 6.571, 0.365], [6.697, 2.783, 6.453], [9.184, 9.655, 3.066], [2.867, 4.495, 1.999], [4.283, 5.355, 10.731], [0.21, 3.775, 2.592], [1.098, 9.83, 0.796], [3.687, 9.93, 3.015], [6.362, 2.443, 2.147], [0.375, 8.165, 6.95], [1.681, 7.345, 9.948], [10.792, 2.459, 5.41], [6.311, 9.221, 9.743], [2.462, 3.64, 4.585], [6.773, 0.716, 8.397], [3.824, 2.173, 1.635], [6.981, 4.433, 0.425], [8.39, 10.595, 5.321], [8.36, 2.436, 4.499], [0.979, 8.763, 3.807], [7.314, 4.989, 5.235], [6.242, 9.57, 5.856], [1.543, 5.867, 7.076], [10.74, 1.18, 9.396], [4.709, 0.72, 6.865], [2.07, 2.338, 8.816], [10.407, 5.226, 9.559], [6.302, 6.767, 6.681], [5.719, 7.836, 3.954], [3.553, 6.565, 5.389], [0.159, 10.678, 5.639], [3.586, 10.786, 9.615], [0.077, 3.449, 7.652], [4.537, 5.558, 8.289], [6.774, 6.625, 9.574]], "Zr": [[0.492, 6.726, 8.566], [3.575, 3.823, 9.155], [1.676, 7.549, 5.463], [0.554, 1.433, 7.257], [6.645, 3.564, 4.002], [0.918, 4.366, 5.814], [8.247, 2.828, 1.235], [10.271, 5.497, 3.233], [9.733, 0.961, 4.134], [0.409, 3.325, 9.829], [9.689, 9.596, 6.8], [1.64, 0.359, 10.26], [4.769, 8.493, 2.127], [8.079, 8.242, 9.883], [10.736, 8.73, 1.95], [8.405, 6.27, 6.48], [8.351, 5.06, 9.712], [4.942, 7.264, 9.408], [8.842, 3.254, 6.376], [2.026, 10.524, 4.384], [4.879, 0.829, 2.763], [3.236, 10.286, 7.499], [4.989, 3.84, 1.124], [3.935, 2.267, 5.616], [7.562, 8.859, 4.232], [4.901, 8.053, 5.911], [8.715, 1.049, 9.201], [7.356, 6.179, 1.898], [5.818, 4.697, 6.894], [2.506, 6.31, 0.715], [3.656, 5.325, 3.746]]}}, "structure_relaxed_by_dft": {"cubic_cell_side_angstrom": 10.82, "positions_angstrom": {"Hf": [[6.772, 0.721, 6.355], [1.873, 2.607, 2.502], [5.521, 0.438, 9.968], [7.712, 10.346, 1.531]], "N": [[2.959, 9.171, 5.726], [5.587, 5.077, 2.699], [9.097, 3.044, 10.226], [7.856, 4.66, 7.764], [9.102, 1.316, 7.198], [9.883, 5.132, 5.464]], "O": [[6.816, 8.218, 1.594], [4.305, 8.515, 7.915], [0.48, 6.787, 1.773], [8.704, 8.169, 5.8], [7.412, 0.985, 0.074], [4.019, 3.424, 7.244], [8.663, 6.97, 3.273], [6.6, 10.379, 3.225], [1.29, 2.074, 0.601], [5.438, 10.524, 1.066], [5.645, 1.605, 4.556], [1.345, 10.442, 8.24], [3.17, 1.387, 3.839], [9.149, 7.105, 8.396], [3.345, 7.027, 2.554], [8.403, 4.422, 2.616], [2.316, 1.038, 6.195], [4.91, 4.111, 5.013], [1.26, 5.886, 4.257], [0.749, 0.92, 3.186], [4.929, 2.589, 10.031], [9.131, 9.29, 0.517], [1.956, 4.628, 10.195], [8.903, 1.156, 2.175], [8.99, 9.791, 8.69], [4.031, 7.866, 0.309], [8.667, 6.579, 0.373], [6.694, 2.766, 6.473], [9.176, 9.658, 3.061], [2.881, 4.487, 1.996], [4.282, 5.358, 10.72], [0.207, 3.781, 2.603], [1.104, 9.839, 0.806], [3.675, 9.938, 3.014], [6.34, 2.438, 2.139], [0.359, 8.15, 6.938], [1.695, 7.331, 9.942], [10.786, 2.466, 5.41], [6.326, 9.236, 9.758], [2.463, 3.643, 4.574], [6.771, 0.707, 8.394], [3.805, 2.161, 1.613], [6.975, 4.436, 0.427], [8.385, 10.59, 5.303], [8.357, 2.426, 4.5], [0.977, 8.763, 3.804], [7.347, 4.946, 5.253], [6.239, 9.565, 5.852], [1.546, 5.849, 7.078], [10.732, 1.184, 9.396], [4.717, 0.719, 6.862], [2.072, 2.312, 8.83], [10.404, 5.218, 9.562], [6.301, 6.742, 6.642], [5.706, 7.834, 3.946], [3.547, 6.563, 5.39], [0.161, 10.681, 5.628], [3.589, 10.787, 9.604], [0.102, 3.449, 7.646], [4.55, 5.557, 8.287], [6.775, 6.634, 9.585]], "Zr": [[0.492, 6.715, 8.556], [3.57, 3.829, 9.15], [1.668, 7.547, 5.449], [0.562, 1.435, 7.259], [6.652, 3.566, 3.996], [0.925, 4.354, 5.802], [8.232, 2.821, 1.229], [10.259, 5.507, 3.233], [9.726, 0.956, 4.121], [0.407, 3.32, 9.834], [9.686, 9.611, 6.793], [1.645, 0.375, 10.253], [4.764, 8.499, 2.134], [8.09, 8.24, 9.878], [10.73, 8.737, 1.94], [8.409, 6.276, 6.481], [8.348, 5.066, 9.711], [4.935, 7.263, 9.414], [8.846, 3.26, 6.37], [2.031, 10.527, 4.374], [4.886, 0.837, 2.764], [3.238, 10.286, 7.5], [4.97, 3.84, 1.118], [3.949, 2.258, 5.622], [7.563, 8.851, 4.219], [4.899, 8.052, 5.907], [8.705, 1.052, 9.193], [7.34, 6.17, 1.887], [5.823, 4.683, 6.894], [2.5, 6.31, 0.722], [3.66, 5.333, 3.749]]}}, "run_times": ["melt and quench on the learned potential PET-MAD-S 1.6 (with VASP's single points, to correct its pressure), 6 runs (99 to 102 atoms): 6,177 to 6,622 s each on 4 vCPUs (AMD EPYC).", "r²SCAN+rVV10 relaxation in VASP, 6 runs (99 to 102 atoms): 284 to 1,037 s each on 16 vCPUs (AMD EPYC, Intel Xeon).", "r²SCAN response to a field in VASP, 4 runs (99 to 102 atoms): 997 to 2,695 s each on 16 vCPUs (AMD EPYC, Intel Xeon).", "r²SCAN+rVV10 force constants in VASP, 4 runs (99 to 102 atoms): 444 to 641 s each on 16 vCPUs (AMD EPYC, Intel Xeon).", "r²SCAN+rVV10 elastic constants in VASP, 6 runs (99 to 102 atoms): 710 to 1,204 s each on 16 vCPUs (AMD EPYC, Intel Xeon).", "HSE06 levels in VASP, 4 runs (99 to 102 atoms): 239 to 364 s each on 16 vCPUs (AMD EPYC, Intel Xeon).", "r²SCAN optical spectrum in VASP, 4 runs (99 to 102 atoms): 588 to 996 s each on 16 vCPUs (AMD EPYC)."]}